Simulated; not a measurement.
{"formula": "BaCu2Se2", "space_group": "I4/mmm", "property": "band gap under pressure", "method": {"name": "r²SCAN, from cells of slightly less and more volume with the shape and atoms relaxed, at 0 K", "program": "dft", "known_error": "In our tests of r²SCAN on nine mostly stiff crystals without moments, the gap's dE/d ln V was on average 1.0 eV from the measured one and its dE/dP 7 meV per GPa, though a soft crystal's error per GPa can be many times that."}, "notes": ["The remaining notes are on the crystal's structure and ground state.", "A real form can lie above another if it is made at high pressure or temperature. DFT can also misrank two forms, as r²SCAN puts rutile above anatase, and hcp Co above bcc.", "r²SCAN puts Cu's and Ag's filled d levels too high, so such a compound's gap is typically 0.6 to 1.1 eV too narrow, and can close."], "values": {"gap_slope_with_pressure_meV_per_GPa": -19.1, "gap_slope_with_log_volume_eV": 1.17, "least_direct_gap_slope_with_log_volume_eV": 1.17, "hydrostatic_bulk_modulus_GPa": 61.6}, "structure": {"cell": {"a": 4.038, "c": 13.185}, "sites": [["Ba", "2a", 0, 0, 0], ["Cu", "4d", 0, 0.5, 0.25], ["Se", "4e", 0, 0, 0.3621]], "relaxed_in": "r²SCAN", "starting_structure": "a measured one from the Crystallography Open Database"}, "ground_state": {"method": "r²SCAN", "program": "dft", "energy_above_hull_meV_per_atom": 28, "band_gap_eV": 0.69, "magnetic_order": "none"}, "notes_on_the_results": {"notes": ["With 2% less and more volume (steps of 0.02 in ln V), and the shape and atoms relaxed, the pressure changes by +1.29 and −1.17 GPa, which is a bulk modulus of 61.6 GPa. Each 1% of volume changes a by 0.35% and c by 0.31%.", "The r²SCAN gap changes by −25 meV when squeezed and by +22 meV when stretched, so dE/d ln V is 1.17 eV and dE/dP is −19.1 meV per GPa.", "The gap stays direct, so the least direct gap has nearly the same slope.", "The remaining notes are on the crystal's structure and ground state.", "Another structure of this formula, a measured one (COD 1521194) in space group Pnma, lies 27 meV per atom below the crystal."]}, "run_times": {"this_property": ["r²SCAN relaxation in a fixed cell, 5 runs (5 atoms, 400 k-points): from 7 s (1 step) to 15 s (3 steps) on 4 vCPUs (AMD EPYC), summing to 54 s.", "r²SCAN single point with band energies, 3 runs (5 atoms, 243 k-points, bands at 39 k-points): 6 to 8 s each on 4 vCPUs (AMD EPYC), summing to 22 s.", "Together these used 5.1 vCPU-minutes."]}}